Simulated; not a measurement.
{"material": "amorphous SiO₂/largely crystalline HfO₂ with an oxide layer of 75% Lu and 25% V", "family": "dipole layers between amorphous silica and largely crystalline hafnia", "design": {"dopant": "Lu", "codopant": "V", "share": 25}, "added_cations_1e14_per_cm2": {"Lu": 5.44, "V": 1.81}, "method": "Learned potentials made this structure. NEP89 quenched the two films, and PET-MAD relaxed them, and then, with every mass set to 25 u, melted the middle of the stack at 5000 K, held it at 3200 K for 4.5 ps, cooled it to 1400 K in 9 ps and then to 100 K, and relaxed it. r²SCAN at 500 eV (PAW, Γ point, dipole correction) then relaxed it for up to 12 steps, towards 0.12 eV/Å. Atoms tagged 0 stayed where the potentials put them, and those tagged 2 moved as one body. The undoped stacks' and crystalline oxides' values were calculated beforehand in the DFT code, with the same PAW files. A threshold shift is the vacuum step of a blank, which is the same stack with a layer of HfO₂, less this stack's.", "check_against_measurements": "This method missed its check: for six elements, differences between mean shifts were 0.32 V off, where 0.25 was allowed and predicting no change gives 0.44. That supports a large change's direction, and not its size. The other quantities are unchecked. No measured shift was compared for Lu. No measured shift was compared for V.", "limits": "There is no silicon channel, gate metal or fixed charge, and the layer was put at the interface by hand. The potentials have no explicit long-range electrostatics. PET-MAD's energies favour large dipoles more than r²SCAN's do, so it probably exaggerates differences between layers. The slab's free faces can set its gap. The melt's height is fixed by an assumed volume for each oxide, which the added thickness mostly repeats.", "note": "This is one small glass. Its step scatters from glass to glass by 0.6 to 1.2 V, depending on the layer, so only the mean of many is a prediction. A state's shares are as the DFT code divides it among the atoms, and another division would give other shares.", "zero_of_the_shifts": "The blank only adds HfO₂ to HfO₂, which should shift nothing, yet its vacuum step lies 0.26 ± 0.05 V from that of the stack with no layer, for an unknown cause. So the zero of these shifts is unsure by about that much, and those from the blank were mostly more negative than the measured ones. This layer's mean shift is negative from the blank and positive from the stack with no layer, so the calculation doesn't show which way it moves a threshold.", "threshold_shift_of_all_cells_V": {"mean": -0.107, "standard_error": 0.081, "cells": 127, "mean_from_the_stack_with_no_layer": 0.166}, "r2SCAN": {"vacuum_step_hafnia_less_silica_eV": -2.791, "slab_gap_eV": 1.121, "highest_filled_state_shares": {"O": 0.95, "Si": 0.05, "Hf": 0.0, "V": 0.0, "Lu": 0.0}, "lowest_empty_state_shares": {"O": 0.23, "Si": 0.01, "Hf": 0.01, "V": 0.74, "Lu": 0.01}, "threshold_shift_V": 1.266, "largest_force_left_eV_per_angstrom": 0.068, "dopants": {"Lu": {"effective_coordination_number": 5.4, "oxygen_bond_angstrom": 2.208, "share_of_its_oxygens_on_Si": 0.25, "share_of_its_oxygens_on_Hf": 0.69}, "V": {"effective_coordination_number": 3.81, "oxygen_bond_angstrom": 1.729, "share_of_its_oxygens_on_Si": 0.12, "share_of_its_oxygens_on_Hf": 0.38}}, "Si_O_Si_bridges": 45, "oxygens_on_one_Si": 7, "O_O_bonds": 0}, "structure_from_the_learned_potentials": {"cell_angstrom": [10.5, 10.5, 29.0], "elements": "O Si Si O O O Si O O O O Si O Si Si O Si Si O O O Si Si O O O O O O O O O Si O O O Si Si O O O Si O O O O Si O Si O Si O O O O Si O O Si Si O O Si Si O O Si O Si O O O Hf O O Hf O O Hf O O O Hf Hf Hf O O Hf O O Hf O O Hf O O O Hf O O O O O O Hf Hf O O O O O O O O O O O Hf Hf O O O O O O Hf Hf O O Hf O O Hf Hf Hf O O O O Hf O Hf Hf Hf O V Lu O Lu Lu O V Lu O Lu O O O Lu O O O O O O O", "tags": "1101111001111010111110111011011110010100000000110000011001111100100100001221221122211221221112221111111221112112122212211121221222112222211112211111111111111111111111", "positions_angstrom": [[1.686, 2.397, 8.943], [2.125, 8.466, 9.289], [0.545, 3.571, 8.69], [8.864, 3.556, 19.444], [0.002, 4.261, 10.0], [8.568, 4.774, 11.675], [2.607, 1.261, 9.655], [4.433, 6.752, 5.104], [5.133, 9.379, 5.599], [8.423, 9.27, 10.184], [4.861, 5.512, 9.33], [9.632, 5.453, 10.671], [8.17, 1.663, 14.279], [8.955, 9.348, 6.74], [6.188, 6.905, 12.792], [5.259, 4.156, 5.159], [0.543, 7.809, 11.897], [8.22, 9.056, 11.767], [3.75, 10.038, 12.457], [5.558, 9.858, 10.471], [0.582, 0.201, 12.847], [8.358, 6.497, 7.994], [4.398, 9.072, 11.341], [4.285, 1.506, 9.73], [10.151, 2.517, 12.391], [4.256, 7.725, 7.541], [8.923, 6.374, 9.521], [0.11, 6.281, 11.612], [6.817, 6.023, 7.917], [6.366, 9.794, 15.529], [9.649, 8.623, 12.436], [7.388, 7.706, 12.068], [5.639, 0.542, 9.337], [9.848, 2.943, 7.716], [9.446, 10.3, 7.954], [4.959, 7.981, 12.489], [4.066, 5.213, 5.537], [0.345, 1.201, 11.634], [5.896, 3.523, 7.57], [5.955, 1.586, 5.644], [10.474, 4.151, 5.427], [6.244, 3.152, 6.024], [1.408, 8.662, 7.777], [2.59, 8.597, 5.536], [10.284, 9.016, 5.814], [8.441, 7.936, 7.314], [7.07, 4.209, 11.529], [9.895, 0.926, 10.338], [6.064, 0.06, 6.258], [7.864, 3.404, 5.837], [1.165, 8.214, 6.244], [2.559, 4.74, 5.09], [1.379, 4.453, 7.593], [7.274, 0.951, 9.376], [2.374, 10.252, 9.275], [1.242, 4.994, 6.041], [0.971, 6.608, 6.073], [2.442, 6.753, 8.962], [7.067, 1.36, 13.099], [8.755, 0.169, 9.409], [7.695, 10.458, 12.42], [6.852, 4.073, 9.922], [9.262, 3.897, 6.502], [3.867, 6.323, 8.33], [3.503, 8.331, 10.296], [5.434, 0.229, 7.758], [4.122, 8.143, 5.943], [0.956, 8.454, 10.485], [6.134, 4.733, 8.631], [9.126, 5.378, 7.143], [7.634, 10.082, 6.101], [3.843, 5.244, 7.136], [7.36, 2.323, 18.82], [5.556, 7.723, 22.094], [5.555, 10.446, 21.9], [0.006, 2.517, 18.605], [9.056, 7.722, 22.092], [7.308, 5.236, 23.855], [1.745, 1.216, 16.059], [3.886, 8.33, 15.957], [9.058, 10.446, 21.901], [0.305, 2.796, 23.905], [9.056, 3.944, 23.482], [9.272, 5.596, 19.558], [4.77, 9.618, 14.474], [3.805, 5.237, 23.855], [9.054, 2.472, 22.092], [2.487, 8.537, 17.497], [3.805, 8.045, 23.907], [7.305, 2.795, 23.91], [8.553, 9.449, 19.922], [8.117, 9.674, 17.993], [3.603, 4.461, 19.075], [9.057, 9.193, 23.484], [0.306, 8.045, 23.906], [0.307, 10.487, 23.857], [2.803, 5.22, 15.589], [2.168, 5.728, 19.642], [1.988, 6.618, 17.792], [9.014, 7.68, 19.14], [6.009, 3.777, 18.855], [6.757, 8.872, 20.126], [1.159, 9.085, 19.003], [0.305, 5.237, 23.855], [2.056, 3.943, 23.482], [8.182, 7.658, 17.301], [3.949, 3.439, 13.664], [7.362, 0.959, 20.255], [7.306, 10.486, 23.857], [3.863, 1.182, 20.254], [3.902, 6.683, 20.226], [9.058, 5.196, 21.897], [1.984, 1.359, 18.22], [2.057, 10.445, 21.9], [5.556, 5.197, 21.899], [5.556, 2.472, 22.094], [9.057, 8.587, 15.756], [5.556, 3.943, 23.482], [7.305, 6.608, 22.381], [6.214, 6.715, 17.76], [0.693, 4.434, 18.857], [0.383, 6.475, 20.345], [2.056, 2.471, 22.092], [0.71, 2.956, 16.793], [3.806, 2.796, 23.908], [3.806, 1.356, 22.383], [5.551, 5.629, 19.512], [7.306, 8.044, 23.909], [2.055, 5.196, 21.899], [2.056, 9.192, 23.483], [1.5, 2.327, 14.294], [3.41, 2.554, 16.398], [0.305, 6.607, 22.381], [5.557, 9.193, 23.484], [0.304, 1.357, 22.382], [2.056, 7.723, 22.09], [3.806, 10.487, 23.858], [0.294, 1.191, 20.19], [9.288, 5.893, 17.423], [2.022, 0.083, 19.804], [3.758, 9.484, 18.854], [7.305, 1.357, 22.383], [3.805, 6.608, 22.381], [5.416, 10.298, 19.73], [7.35, 6.033, 20.233], [10.179, 2.398, 14.149], [3.256, 1.509, 13.059], [3.287, 0.397, 14.93], [8.226, 0.191, 16.047], [4.051, 2.536, 18.436], [8.833, 1.731, 17.631], [3.821, 3.851, 15.28], [4.968, 6.493, 16.007], [10.283, 0.87, 15.346], [0.234, 9.242, 14.384], [6.926, 2.715, 12.166], [5.737, 1.135, 18.242], [5.302, 4.367, 15.852], [0.702, 5.025, 16.547], [6.127, 5.373, 12.227], [1.422, 9.638, 16.271], [6.16, 6.946, 14.408], [5.566, 0.966, 13.566], [9.937, 3.904, 14.748], [1.949, 1.549, 11.217], [1.377, 7.895, 13.266]]}, "structure_after_r2SCAN": {"cell_angstrom": [10.5, 10.5, 29.0], "elements": "O Si Si O O O Si O O O O Si O Si Si O Si Si O O O Si Si O O O O O O O O O Si O O O Si Si O O O Si O O O O Si O Si O Si O O O O Si O O Si Si O O Si Si O O Si O Si O O O Hf O O Hf O O Hf O O O Hf Hf Hf O O Hf O O Hf O O Hf O O O Hf O O O O O O Hf Hf O O O O O O O O O O O Hf Hf O O O O O O Hf Hf O O Hf O O Hf Hf Hf O O O O Hf O Hf Hf Hf O V Lu O Lu Lu O V Lu O Lu O O O Lu O O O O O O O", "tags": "1101111001111010111110111011011110010100000000110000011001111100100100001221221122211221221112221111111221112112122212211121221222112222211112211111111111111111111111", "positions_angstrom": [[1.702, 2.394, 8.896], [2.169, 8.478, 9.253], [0.545, 3.571, 8.69], [9.07, 3.809, 19.182], [0.026, 4.27, 10.0], [8.632, 4.886, 11.68], [2.663, 1.277, 9.578], [4.433, 6.752, 5.104], [5.133, 9.379, 5.599], [8.517, 9.352, 10.17], [4.856, 5.499, 9.332], [9.703, 5.507, 10.645], [8.301, 1.84, 14.166], [8.955, 9.348, 6.74], [6.302, 6.982, 12.722], [5.259, 4.156, 5.159], [0.634, 7.844, 11.836], [8.335, 9.118, 11.741], [3.854, 10.116, 12.37], [5.63, 9.869, 10.416], [0.515, 0.306, 12.718], [8.358, 6.497, 7.994], [4.467, 9.1, 11.28], [4.339, 1.545, 9.739], [10.273, 2.669, 12.249], [4.256, 7.725, 7.541], [8.972, 6.414, 9.508], [0.234, 6.31, 11.561], [6.817, 6.023, 7.917], [6.555, 9.899, 15.37], [9.74, 8.625, 12.414], [7.472, 7.779, 11.969], [5.681, 0.576, 9.313], [9.848, 2.943, 7.716], [9.446, 10.3, 7.954], [5.06, 8.057, 12.464], [4.066, 5.213, 5.537], [0.394, 1.308, 11.506], [5.896, 3.523, 7.57], [5.955, 1.586, 5.644], [10.474, 4.151, 5.427], [6.244, 3.152, 6.024], [1.408, 8.662, 7.777], [2.59, 8.597, 5.536], [10.284, 9.016, 5.814], [8.441, 7.936, 7.314], [7.151, 4.3, 11.482], [9.92, 1.063, 10.236], [6.064, 0.06, 6.258], [7.864, 3.404, 5.837], [1.165, 8.214, 6.244], [2.559, 4.74, 5.09], [1.379, 4.453, 7.593], [7.301, 1.008, 9.347], [2.483, 10.265, 9.199], [1.242, 4.994, 6.041], [0.971, 6.608, 6.073], [2.454, 6.76, 8.976], [7.207, 1.463, 13.003], [8.779, 0.241, 9.371], [7.823, 10.525, 12.404], [6.93, 4.124, 9.89], [9.262, 3.897, 6.502], [3.867, 6.323, 8.33], [3.542, 8.341, 10.284], [5.434, 0.229, 7.758], [4.122, 8.143, 5.943], [1.0, 8.533, 10.441], [6.134, 4.733, 8.631], [9.126, 5.378, 7.143], [7.634, 10.082, 6.101], [3.843, 5.244, 7.136], [7.576, 2.581, 18.561], [5.784, 7.99, 21.843], [5.783, 10.714, 21.65], [0.217, 2.76, 18.37], [9.284, 7.99, 21.842], [7.536, 5.504, 23.604], [1.94, 1.393, 15.846], [4.058, 8.494, 15.786], [9.286, 10.713, 21.65], [0.533, 3.063, 23.654], [9.284, 4.211, 23.231], [9.493, 5.85, 19.3], [4.933, 9.755, 14.324], [4.033, 5.505, 23.605], [9.282, 2.74, 21.842], [2.696, 8.745, 17.326], [4.033, 8.313, 23.657], [7.533, 3.062, 23.66], [8.789, 9.671, 19.682], [8.219, 9.878, 17.793], [3.794, 4.634, 18.936], [9.285, 9.46, 23.233], [0.534, 8.312, 23.656], [0.534, 10.755, 23.607], [3.016, 5.393, 15.37], [2.377, 5.941, 19.414], [2.232, 6.819, 17.559], [9.207, 7.91, 18.879], [6.21, 4.023, 18.591], [7.006, 9.136, 19.982], [1.387, 9.309, 18.846], [0.533, 5.505, 23.605], [2.284, 4.21, 23.231], [8.313, 7.87, 17.06], [4.147, 3.599, 13.418], [7.574, 1.244, 20.013], [7.534, 10.753, 23.607], [4.118, 1.433, 20.0], [4.104, 6.93, 19.975], [9.285, 5.464, 21.647], [2.208, 1.583, 17.981], [2.284, 10.713, 21.65], [5.784, 5.464, 21.648], [5.784, 2.739, 21.844], [9.237, 8.806, 15.578], [5.784, 4.211, 23.232], [7.533, 6.875, 22.131], [6.361, 6.918, 17.58], [0.879, 4.689, 18.615], [0.599, 6.726, 20.101], [2.284, 2.739, 21.842], [0.945, 3.182, 16.576], [4.034, 3.063, 23.657], [4.033, 1.624, 22.133], [5.766, 5.844, 19.315], [7.534, 8.312, 23.658], [2.283, 5.464, 21.648], [2.284, 9.46, 23.232], [1.676, 2.464, 14.066], [3.618, 2.731, 16.139], [0.533, 6.874, 22.13], [5.785, 9.461, 23.233], [0.532, 1.624, 22.132], [2.283, 7.991, 21.84], [4.034, 10.754, 23.608], [0.551, 1.468, 19.965], [9.473, 6.133, 17.168], [2.269, 0.332, 19.567], [3.992, 9.727, 18.631], [7.533, 1.625, 22.133], [4.033, 6.875, 22.13], [5.671, 10.546, 19.47], [7.568, 6.272, 20.0], [10.349, 2.559, 13.99], [3.464, 1.652, 12.845], [3.449, 0.552, 14.749], [8.392, 0.386, 15.866], [4.282, 2.764, 18.166], [9.066, 1.933, 17.427], [4.035, 4.018, 15.026], [5.078, 6.624, 15.865], [10.468, 1.054, 15.206], [0.411, 9.391, 14.258], [7.039, 2.791, 12.069], [5.978, 1.376, 17.966], [5.516, 4.525, 15.613], [0.891, 5.237, 16.289], [6.185, 5.455, 12.166], [1.605, 9.818, 16.123], [6.357, 7.045, 14.336], [5.694, 1.09, 13.444], [10.128, 4.075, 14.579], [2.015, 1.569, 11.14], [1.517, 7.98, 13.175]]}, "run_times": ["melt and quench of 2 cells with the learned potential PET-MAD, 64 runs (166 atoms): 2,154 to 5,784 s each on 4 vCPUs (AMD EPYC, Intel Xeon).", "r²SCAN relaxation, 128 runs (166 atoms): 105 to 1,331 s each on 16 vCPUs (AMD EPYC, Intel Xeon).", "HSE06 single point, 4 runs (166 atoms): 448 to 877 s each on 16 vCPUs (AMD EPYC, Intel Xeon)."]}